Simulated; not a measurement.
{"formula": "BaHf2CuAs4", "space_group": "Cmcm", "property": "Bader charges", "method": {"name": "r²SCAN, with Bader's analysis of the density", "program": "our DFT code", "known_error": "In our tests on over 100 crystals, our DFT code's and VASP's mean charges of an element differed by 0.01 e in the median, and by about 0.3 e at most, in perchlorates, where our DFT code's match a calculation with all the electrons."}, "notes": ["Sites are numbered by element in the order of the structure's list, and are given only where an element's atoms differ by 0.05 e or more.", "A Bader charge is not an oxidation state: in a salt it's usually smaller, and in an alloy it also counts how the atoms share the space.", "Our own script averages the atoms' charges, and gives any maximum of the density on a bond between two like atoms of a non-metal or metalloid to those atoms.", "Electrons between the atoms, as in an electride, count as an atom's unless the density has a maximum there.", "The values leave out spin–orbit coupling."], "structure": {"cell": {"a": 3.948, "b": 13.672, "c": 13.532}, "sites": [["Ba", "4c", 0, 0.1158, 0.25], ["Hf", "8f", 0, 0.3727, 0.0622], ["Cu", "4c", 0, 0.8398, 0.25], ["As", "4a", 0, 0, 0], ["As", "4c", 0, 0.4348, 0.25], ["As", "8f", 0, 0.2577, 0.6038]], "relaxed_in": "r²SCAN", "starting_structure": "a calculated one from the Alexandria database"}, "values": {"mean_charges_e": {"Ba": 1.33, "Hf": 1.85, "Cu": 0.15, "As": -1.3}, "charges_of_unlike_sites_e": {"As1": -1.5, "As2": -1.17, "As3": -1.26}, "mean_basin_volumes_Å3": {"Ba": 25.8, "Hf": 14.6, "Cu": 13.6, "As": 28.5}}, "ground_state": {"method": "r²SCAN", "program": "our DFT code", "energy_above_hull_meV_per_atom": 4, "magnetic_order": "none"}, "run_times": {"this_property": ["Our DFT code, r²SCAN single point with Bader charges (16 atoms, 240 k-points): 41 s on 16 vCPUs (Intel Xeon)."]}}